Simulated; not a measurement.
{"formula": "HfRh3", "space_group": "Pm-3m", "property": "the elastic constants, and the bulk, shear and Young's moduli, in a hybrid", "method": {"name": "small strains in a hybrid, starting from the crystal as relaxed in B3LYP", "program": "dft", "run_in": "B3LYP", "as_run": ["The DFT code strained the relaxed crystal in B3LYP. Its stresses are corrected for a coarse k-mesh by runs of r²SCAN. r²SCAN has next to no gap there, so that correction is rough. With unscreened exchange a metal's shear constants may be further off."], "in_general": "The crystal is strained slightly along each independent direction, in the hybrid that relaxed it and its own magnetic order. Each cell's atoms are relaxed on a coarse k-mesh, and r²SCAN's change of stress on a fine one corrects for that, except in a magnetic or correlated insulator, or where a strain nearly closes r²SCAN's gap. The moduli are Hill's means at 0 K. The DFT code relaxes the crystal and each strained cell's atoms, and gives the stresses. Our own scripts combine them and fit the constants."}, "caution": "Some of these results are doubtful; see the notes after them.", "structure": {"cell": {"a": 3.96}, "sites": [["Hf", "1a", 0, 0, 0], ["Rh", "3c", 0, 0.5, 0.5]], "relaxed_in": "B3LYP", "starting_structure": "a measured one from the Crystallography Open Database"}, "values": {"bulk_modulus_in_GPa": 218, "shear_modulus_in_GPa": 119, "Young's_modulus_in_GPa": 301}, "notes_on_the_results": {"notes": ["The DFT code strained the relaxed crystal in B3LYP. Its stresses are corrected for a coarse k-mesh by runs of r²SCAN. r²SCAN has next to no gap there, so that correction is rough. With unscreened exchange a metal's shear constants may be further off.", "Elastic constants in GPa (atoms relaxed under strains of about 2%): C₁₁ = 339, C₁₂ = 157, C₄₄ = 142.", "A polycrystal, by Hill's mean: bulk modulus 218 GPa, shear modulus 119 GPa, Young's modulus 301 GPa, Poisson's ratio 0.27.", "With 686 k-points on the coarse mesh in place of 500, the bulk and shear moduli are 218 and 118 GPa, and single strains' stiffnesses move by up to 1%.", "Held at the hybrid's lattice and not its own, and with its atoms relaxed, r²SCAN gives a bulk modulus of 204 GPa and a shear modulus of 112 GPa."], "on_the_method": {"caveats": ["With 686 k-points on the coarse mesh in place of 500, the bulk and shear moduli are 218 and 118 GPa, and single strains' stiffnesses move by up to 1%."]}}, "run_times": {"this_calculation": ["r²SCAN relaxation in a fixed cell for the elastic constants, 3 runs (4 atoms, 19×19×19 k-mesh, 1 step): 8 to 31 s each on 16 vCPUs, summing to 57 s.", "B3LYP relaxation in a fixed cell for the elastic constants, 2 runs (4 atoms, 500 k-points, 1 step): 43 to 45 s each on 16 vCPUs (AMD EPYC).", "r²SCAN single point for the elastic constants, 4 runs (4 atoms): from 5 s to 7 s (both of those: 500 k-points) on 4 vCPUs (AMD EPYC), summing to 23 s.", "r²SCAN single point for the elastic constants, 2 runs (4 atoms, 19×19×19 k-mesh): 9 to 10 s each on 16 vCPUs (AMD EPYC).", "B3LYP single point for the elastic constants, 2 runs (4 atoms, 686 k-points): 65 to 90 s each on 16 vCPUs.", "Together these used 87 vCPU-minutes."]}}